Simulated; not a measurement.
{"formula": "K2HfTeO6", "space_group": "Fm-3m", "property": "orbital make-up of the electronic states", "method": {"name": "r²SCAN, with Löwdin's projections of the states", "program": "our DFT code", "known_error": "In our tests on 61 crystals, our DFT code and VASP agreed within 0.05 eV on a centre and 1 point on a share nine times in ten, but another choice of orbitals often changes a share by 10 to 60% of itself, and typically moves a centre by 0.1 eV, or by 0.3 for an early metal's d and 0.7 for a metal's p."}, "notes": ["Our DFT code projects the states on free atoms' orbitals, made orthogonal by Löwdin's method, and our own script averages over energy, so counts and shares are approximate.", "A shell's centre is the mean energy of the middle 80% of its filled states, over all its element's atoms, and its marks are the means around their 10% and 90% points. Its count includes its share of the bonds, so a formally empty shell has one too.", "What a shell has below the lowest energy that is counted, as in the 2s bands of N, O and F, is left out, so its count can be short.", "Energies are from the valence-band top, and states are counted down to −12 eV, or −17 for K 3p and Te 5s. A shell may have gaps between its marks, so its centre is a mean and needn't be a level. Weight in a distant band can pull a mark far out, and the centre too.", "The shares of the highest filled and the lowest empty state are means over any states that are degenerate with them. Those within 0.3 eV can differ, since a flatter band nearby can outweigh that state.", "The rest of the states lies in shells that aren't named, such as most elements' outer s, or in no orbital, as between the atoms. Most metals' empty p shells aren't projected on, so their neighbours' counts and shares take in part of that weight.", "These states are calculated without spin–orbit coupling, which would split Hf 5d and Te 5p.", "The remaining notes are on the crystal's structure and ground state.", "The gap in r²SCAN is typically 20 to 30% too narrow, by our tests."], "structure": {"cell": {"a": 8.008}, "sites": [["K", "8c", 0.25, 0.25, 0.25], ["Hf", "4a", 0, 0, 0], ["Te", "4b", 0.5, 0.5, 0.5], ["O", "24e", 0.2595, 0, 0]], "relaxed_in": "r²SCAN", "starting_structure": "a calculated one from the Open Quantum Materials Database"}, "values": {"filled_shells": {"K 3p": {"electrons_per_atom": 6.0, "centre_eV": -11.07, "lower_mark_eV": -11.2, "upper_mark_eV": -11.0}, "Hf 5d": {"electrons_per_atom": 1.8, "centre_eV": -3.34, "lower_mark_eV": -7.2, "upper_mark_eV": -1.7}, "Te 5s": {"electrons_per_atom": 0.7, "centre_eV": -9.51, "lower_mark_eV": -10.4, "upper_mark_eV": -9.2}, "Te 5p": {"electrons_per_atom": 1.2, "centre_eV": -5.6, "lower_mark_eV": -6.2, "upper_mark_eV": -4.3}, "O 2p": {"electrons_per_atom": 5.1, "centre_eV": -2.23, "lower_mark_eV": -5.8, "upper_mark_eV": -0.6}}, "shares_within_0.3_eV_of_the_valence_band_top_percent": {"O 2p": 99, "the rest": 1}, "shares_within_0.3_eV_of_the_conduction_band_bottom_percent": {"Te 5s": 31, "O 2p": 29, "Hf 5d": 20, "the rest": 20}, "shares_of_the_highest_filled_state_percent": {"O 2p": 100}, "shares_of_the_lowest_empty_state_percent": {"Te 5s": 30, "O 2p": 27, "Hf 5d": 22, "the rest": 21}}, "ground_state": {"method": "r²SCAN", "program": "our DFT code", "energy_above_hull_meV_per_atom": 0, "magnetic_order": "none"}, "notes_on_the_results": {"notes": ["The highest energy at which K 3p holds most of the states is −10.96 eV, and the next band begins 0.20 eV above that."]}, "run_times": {"this_property": ["Our DFT code, r²SCAN single point with density of states (10 atoms, 6×6×6 k-mesh, 12×12×12 k-mesh for the density of states): 9 s on 16 vCPUs (Intel Xeon)."]}}